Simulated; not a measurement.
{"formula": "Sc6OsZn5", "space_group": "Cmmm", "property": "relaxed structure and formation energy", "method": {"name": "r²SCAN", "program": "dft", "known_error": "On alloys and other crystals with few anions or none in our tests, it missed measured formation enthalpies by 0.05 eV per atom and volumes by 1.5% on average. Its competing phases and elements may have used any of our builds. Put on one zero, their energies agreed within 0.13 meV per atom in nine of ten, but about one magnetic run in fifty ended in another state."}, "notes": ["A learned potential took the relaxation's first steps, and DFT finished it. No distortion of lower symmetry was looked for, except any that an order of spins or orbitals brings, so the crystal may be unstable against one.", "The values with spin–orbit coupling rest on a further run, with no atom moved. All the others leave it out.", "The hull is built from a list of measured and predicted phases of these elements, in the same method. Most of those were relaxed by a learned potential and then loosely by DFT, which in a few left the potential's cell as it was.", "In our tests the cohesive energies of 22 transition metals missed by 0.4 eV per atom on average, and a compound carries its elements' errors in proportion.", "The states at the Fermi level are averaged over about 0.1 eV.", "A label such as Sc1 counts that element's sites, in the structure's order.", "The formation energy is relative to hcp Sc (ferromagnetic in r²SCAN, unlike the real metal; the moments lower that metal by about 40 meV per Sc atom), hcp Os and hcp Zn.", "Our list of phases has no other structure of this formula, so none was compared."], "values": {"formation_energy_eV_per_atom": -0.454, "energy_above_hull_meV_per_atom": 0, "cohesive_energy_eV_per_atom": 3.76, "band_gap_eV": 0.0, "states_at_fermi_level_per_eV_per_atom": 0.65, "unenhanced_sommerfeld_coefficient_mJ_per_K2_per_mol_of_atoms": 1.53, "density_g_per_cm3": 6.02, "volume_Å3_per_atom": 18.08, "magnetic_order": "none", "formation_energy_with_spin_orbit_eV_per_atom": -0.452, "band_gap_with_spin_orbit_eV": 0.0, "states_at_fermi_level_with_spin_orbit_per_eV_per_atom": 0.64, "dimensions_of_bonding": 3, "is_polar": false, "nearest_neighbours_Å": {"Sc–Os": 2.79, "Sc–Zn": 2.82}, "neighbours": {"Sc1": "6 Zn (2 at 2.82, 2 at 2.90 and 2 at 2.91 Å), 2 Os at 2.82 Å and 6 Sc (1 at 3.19, 4 at 3.25 and 1 at 3.47 Å)", "Sc2": "1 Os at 2.79 Å, 7 Zn (3 at 2.84, 3 at 2.89 and 1 at 2.93 Å) and 6 Sc at 3.24 to 3.42 Å", "Os": "8 Sc (4 at 2.79 and 4 at 2.82 Å) and 6 Zn (4 at 3.29 and 2 at 3.33 Å)", "Zn1": "8 Sc (4 at 2.84 and 4 at 2.90 Å), 4 Zn at 3.30 Å and 2 Os at 3.33 Å", "Zn2": "8 Sc (2 at 2.82, 4 at 2.84 and 2 at 2.89 Å), 2 Os at 3.29 Å and 4 Zn (2 at 3.30 and 2 at 3.33 Å)", "Zn3": "8 Sc (4 at 2.89, 2 at 2.91 and 2 at 2.93 Å) and 6 Zn (2 at 3.29, 2 at 3.30 and 2 at 3.33 Å)"}, "lowest_mixture_of_other_formulas": [{"formula": "ScZn", "space_group": "Pm-3m", "share_of_atoms": 0.5, "formation_energy_eV_per_atom": -0.407, "structure_is_from": "the Materials Project"}, {"formula": "Sc3OsZn2", "space_group": "Cmmm", "share_of_atoms": 0.5, "formation_energy_eV_per_atom": -0.479, "structure_is_from": "Alexandria"}], "energy_above_that_mixture_meV_per_atom": -11}, "structure": {"cell": {"a": 4.658, "b": 13.972, "c": 6.667}, "sites": [["Sc", "4k", 0, 0, 0.2396], ["Sc", "8n", 0, 0.3376, 0.2433], ["Os", "2b", 0.5, 0, 0], ["Zn", "2c", 0.5, 0, 0.5], ["Zn", "4i", 0, 0.1664, 0], ["Zn", "4j", 0, 0.1671, 0.5]], "relaxed_in": "r²SCAN", "before_relaxation": {"source": "a calculated one from the Alexandria database", "space_group": "Cmmm", "cell": {"a": 4.692, "b": 14.054, "c": 6.687}, "sites": [["Sc", "4k", 0, 0, 0.2386], ["Sc", "8n", 0, 0.3384, 0.2434], ["Os", "2b", 0.5, 0, 0], ["Zn", "2c", 0.5, 0, 0.5], ["Zn", "4i", 0, 0.1692, 0], ["Zn", "4j", 0, 0.1679, 0.5]]}}, "notes_on_the_results": {"notes": ["The relaxed crystal is itself among the listed phases, one from Alexandria.", "No lower state came from starting with parallel or opposed spins."]}, "run_times": {"relaxation_and_ground_state": ["The learned potential PET-MAD, first guess at the structure, which DFT may not use (12 atoms): 10 s on 4 vCPUs (AMD EPYC).", "r²SCAN single point, 10 runs (12 atoms): from 14 s (160 k-points, light settings) to 40 s (144 k-points, spin-polarised, light settings) on 4 vCPUs (Intel Xeon), summing to 4.6 min.", "r²SCAN single point, 3 runs: from 9 s (24 atoms, 80 k-points, spin-polarised, light settings) to 19 s (12 atoms, 144 k-points, spin-polarised, light settings) on 16 vCPUs, summing to 40 s.", "r²SCAN relaxation, 2 runs (12 atoms): 13 s (200 k-points, 5 steps) and 22 s (432 k-points, 4 steps) on 16 vCPUs (Intel Xeon).", "r²SCAN single point with band energies (12 atoms, 192 k-points, bands at 188 k-points): 14 s on 16 vCPUs (Intel Xeon).", "r²SCAN single point with density of states (12 atoms, 135 k-points, 1,080-point k-mesh for the density of states): 10 s on 16 vCPUs (Intel Xeon).", "r²SCAN+SOC single point with density of states (12 atoms, 135 k-points, 1,080-point k-mesh for the density of states): 54 s on 16 vCPUs (Intel Xeon).", "Together these used 60 vCPU-minutes."]}}